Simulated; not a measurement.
{"step": "CH3C(O)CHC(O)CH2O* → CH3C(O)CHC(CH2)O* + O*", "face": "Cu(111)", "about": "Part of a network of reactions for the thermal atomic layer deposition of Cu on itself. The slab was cut from the crystal at rev-vdW-DF2's lattice (a = 3.608 Å), and is 6.2 Å thick, with its lowest 50% of atoms held. In rev-vdW-DF2's tests of this slab with Cl, CO and an adatom, a finer k-mesh than the energies' moved an energy of adsorption by up to 0.02 eV (1.4%), a wider cell (where the site was the same) by 0.03 eV (2.2%), and more held layers by 0.04 eV (3.0%), where the percentages are of those energies' mean size.", "method": "Plane-wave PAW DFT in our DFT code. rev-vdW-DF2 made the structures and vibrations, from starts that learned potentials proposed, and r²SCAN+rVV10, optB88-vdW and RPBE are single points on those structures. optB88-vdW is close kin to rev-vdW-DF2, so their agreement shows little, and RPBE has no dispersion, so it binds large fragments too weakly. A star marks what is adsorbed. Each fragment is alone in its cell on a clean face, where a film that grows is crowded and rough. Energies are electronic, with no zero-point energy unless they say so. The slab is Cu64, with its lowest 32 atoms held, in a cell of 0.90 nm² by 25 Å, with a dipole correction. Its k-mesh is 2×2 shifted for structures and 4×4 shifted for energies, which are extrapolated from a Gaussian smearing of 0.2 eV. Each energy had a search for lower electronic states. rev-vdW-DF2's also tested for a magnet, and the other methods have spin only where it found one. Wavenumbers are with the slab held still, so by the reduced mass the stretch of a bond to one of its atoms is too low, by up to about half where that atom is much the lighter. Reactants and products are each at their lowest found, and apart, from runs that aren't among those timed here. Atoms count as bonded within 1.22 times the sum of their covalent radii plus 0.1 Å, and hollows of different stacking aren't told apart.", "search": "The learned potential PET-MAD began 18 scans and 40 guesses with the bonds half made, and refined the lowest, which it also tried at 24 other places. Another learned potential climbed from 32 copies of the lowest tops. DFT tried 4 of the lowest paths, and a lower one may exist. Moves between sites and conformers are taken to be faster than the step. One calculator jumped between all these structures, which is the likely cause of any warning on its trajectory's energy.", "known_errors": ["Against 15 barriers of small molecules on Ru, Rh, Ir and NiAl, derived from measurements (three are those of functionals that match molecular beams, one of them RPBE), the mean absolute error was 0.41 eV (46% of the mean size) in rev-vdW-DF2, 0.50 (55%) in r²SCAN+rVV10, 0.35 (39%) in optB88-vdW and 0.16 (18%) in RPBE. On average rev-vdW-DF2 put the 7 from the gas 0.56 eV (77%) too low, the 5 splittings on the surface 0.29 eV (31%) too low and the 3 recombinations 0.28 eV (22%) too high. In rev-vdW-DF2, 29 differences between them of over 0.2 eV (0.87 on average) were 58% off, and 86% had the right sign. So rev-vdW-DF2 missed our pass mark (0.2 eV and 25%, with differences under 50% off and 85% right in sign). RPBE met it. Trends between faces are barely tested. No measured case had a halogen, a precursor or a large ligand, or was on Mo or a silicide.", "A random 162 steps were searched again on PET-MAD alone, about three times as hard and from another seed. In rev-vdW-DF2 its top was over 0.1 eV lower (about 14% of a typical barrier) in 24, and that much higher in 11. Only 10 of the lower ones were converged saddles that lead to the products, and those were at most 0.5 eV lower.", "As a test of the program alone, VASP made r²SCAN+rVV10 single points on the same structures for 1099 steps of smaller fragments without spin. Its barriers differed from our DFT code's by a mean 0.004 eV (0.6% of their mean size), and by at most 0.03."], "outcome": "The top is a saddle that was converged on DFT's forces, with a negative curvature along its mode. DFT relaxations from its two sides gave the structures before and after it. Those could stop at 0.05 eV/Å, so either may be a shelf and no true minimum.", "top_above_the_reactants_eV": {"rev-vdW-DF2": 0.96, "r²SCAN+rVV10": 1.01, "optB88-vdW": 0.94, "RPBE": 1.03, "range": "0.09 eV, 9% of their mean size (0.07 eV without RPBE)"}, "reaction_energy_eV": {"rev-vdW-DF2": 0.1, "r²SCAN+rVV10": -0.1, "optB88-vdW": 0.17, "RPBE": 0.33, "range": "0.43 eV, 246% of their mean size (0.27 eV without RPBE)", "signs": "differ"}, "rates": {"about": "By transition-state theory, at kT/h over the highest in free energy of the top and the two sides, with no tunnelling, diffusion or count of equivalent paths. Where two fragments meet, a constant is per site, and is to be multiplied by both coverages. The adsorbate's atoms vibrate harmonically on a rigid slab, with imaginary modes and those under 50 cm⁻¹ raised to that, which understates the entropy of what is loosely bound.", "°C": [200, 300, 400], "forward": {"rev-vdW-DF2_zero_point_change_to_the_top_eV": -0.09, "rev-vdW-DF2_prefactor_over_the_top_at_300_°C_per_s": "3.4e+12", "log10_rate_constant_per_s": {"rev-vdW-DF2": [3.1, 4.8, 6.0], "r²SCAN+rVV10": [2.6, 4.4, 5.6], "optB88-vdW": [3.4, 5.1, 6.2], "RPBE": [2.4, 4.2, 5.5], "range": [1.0, 0.9, 0.7], "range_without_RPBE": [0.8, 0.7, 0.6]}}, "backward": {"rev-vdW-DF2_zero_point_change_to_the_top_eV": -0.02, "rev-vdW-DF2_prefactor_over_the_top_at_300_°C_per_s": "1.2e+13", "log10_rate_constant_per_s": {"rev-vdW-DF2": [4.0, 5.6, 6.8], "r²SCAN+rVV10": [1.3, 3.4, 4.9], "optB88-vdW": [5.1, 6.5, 7.5], "RPBE": [5.7, 7.1, 8.0], "range": [4.4, 3.7, 3.1], "range_without_RPBE": [3.8, 3.1, 2.6]}}}, "in_rev-vdW-DF2": {"apart": {"CH3C(O)CHC(O)CH2O*": "O to 2 Cu; O to 1 Cu; O to 3 Cu", "CH3C(O)CHC(CH2)O*": "C to 1 Cu (×3); O to 2 Cu; O to 1 Cu", "O*": "O to 3 Cu"}, "along_the_path": {"before": {"eV_against_the_top_on_the_structures_mesh": -0.99, "parting_C11–O14_Å": 1.44, "bonded": "O to 2 Cu; O to 1 Cu; O to 3 Cu"}, "top": {"eV_against_the_top_on_the_structures_mesh": 0.0, "parting_C11–O14_Å": 2.26, "bonded": "O to 2 Cu (×2); O to 3 Cu"}, "after": {"eV_against_the_top_on_the_structures_mesh": -0.32, "parting_C11–O14_Å": 4.4, "bonded": "O to 3 Cu (×3)"}}, "at_the_top": {"bonds_to_the_slab_Å": {"O6–Cu(s)": [2.03, 2.18], "O10–Cu(s)": [2.03, 2.12], "O14–Cu(s)": [1.91, 1.92, 1.93]}, "own_bonds_Å": {"C1–C5": 1.5, "C5–O6": 1.32, "C5–C7": 1.39, "C7–C9": 1.43, "C9–O10": 1.33, "C9–C11": 1.4}, "bader_charge_e": -1.7, "bader_charges_e": {"C1": 0.01, "C5": 0.65, "O6": -1.13, "C7": -0.05, "C9": 0.64, "O10": -1.12, "C11": 0.03, "O14": -0.92}, "work_function_eV": {"clean": 5.02, "with_it": 4.47}, "d_band_centre_of_the_bonded_atoms_when_clean_eV": -2.44, "largest_move_of_a_slab_atom_Å": 0.13, "wavenumbers_cm-1": "181i 48 70 113 118 131 181 193 219 272 321 335 382 383 417 502 524 644 652 659 780 844 890 944 975 997 1004 1161 1255 1311 1341 1346 1404 1419 1454 1493 2874 2970 3039 3075 3095 3177", "structure_Å": "C1 0.00 0.00 3.28; H2 -1.01 0.05 3.71; H3 0.74 0.21 4.06; H4 0.06 0.79 2.51; C5 0.20 -1.35 2.65; O6 -0.69 -1.69 1.74; C7 1.26 -2.16 3.04; H8 1.93 -1.76 3.79; C9 1.54 -3.50 2.60; O10 0.77 -4.10 1.70; C11 2.68 -4.15 3.07; H12 3.32 -3.69 3.81; H13 2.84 -5.20 2.83; O14 3.85 -3.70 1.19; Cu(s) 0.01 -2.94 0.09; Cu(s) -1.24 -0.68 0.07; Cu(s) 1.31 -5.20 0.09; Cu(s) 3.88 -5.22 0.03; Cu(s) 2.62 -2.85 -0.04; Cu(s) 5.22 -2.89 0.10"}}, "run_times": ["a search for a fragment's poses with the learned potential PET-MAD (78 atoms): 785 s on 16 vCPUs (Intel Xeon).", "a search for a step's saddles with the learned potential PET-MAD (78 atoms): 1,247 s on 16 vCPUs (AMD EPYC).", "rev-vdW-DF2 search for a saddle and its ends in our DFT code, with the learned potential PET-MAD choosing the steps, 2 runs (78 atoms): 393 to 672 s each on 16 vCPUs (AMD EPYC).", "rev-vdW-DF2 relaxation of a slab in our DFT code (64 atoms): 33 s on 16 vCPUs (AMD EPYC).", "rev-vdW-DF2 single point on a slab in our DFT code, with a search for lower electronic states, 3 runs (64 to 78 atoms): 22 to 528 s each on 16 vCPUs (AMD EPYC).", "r²SCAN+rVV10 single point on a slab in our DFT code, with a search for lower electronic states, 2 runs (64 to 78 atoms): 210 to 558 s each on 16 vCPUs (AMD EPYC, Intel Xeon).", "optB88-vdW single point on a slab in our DFT code, with a search for lower electronic states, 2 runs (64 to 78 atoms): 73 to 87 s each on 16 vCPUs (AMD EPYC, Intel Xeon).", "RPBE single point on a slab in our DFT code, with a search for lower electronic states, 2 runs (64 to 78 atoms): 50 to 74 s each on 16 vCPUs (AMD EPYC).", "searches for saddles and their ends with a learned potential, and not DFT (78 atoms): 22 s on one shared H100.", "rev-vdW-DF2 force constants of an adsorbate by finite differences in our DFT code, 3 runs (78 atoms): 347 to 704 s each on 16 vCPUs (AMD EPYC, Intel Xeon)."]}